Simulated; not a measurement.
{"formula": "Re2C", "space_group": "P6_3/mmc", "property": "relaxed structure and ground state", "method": {"name": "MS2", "program": "VASP 6.6.1", "in_general": "The crystal is relaxed with density functional theory in VASP, a plane-wave PAW code, using MS2, a meta-GGA functional, with spin. DFT starts from a learned potential's guess (PET-MAD or PET-OMat) where that lies near the starting structure, and from the starting structure too where the guess goes far. A few collinear magnetic orders are tried wherever a moment survives, and the relaxation keeps the starting symmetry unless such an order lowers it. All this is at 0 K, for perfectly ordered crystals, without zero-point energy, spin–orbit coupling, a Hubbard U or long-range dispersion forces. VASP gives the energies, forces and stresses, and our own optimiser moves the atoms and the cell, with the stress corrected for the finite cutoff. In our tests, runs on one structure settled in states up to 0.17 eV per atom apart, and volumes were up to 8% too small."}, "structure": {"cell": {"a": 2.832, "c": 9.818}, "sites": [["Re", "4f", "1/3", "2/3", 0.608], ["C", "2c", "1/3", "2/3", 0.25]], "relaxed_in": "MS2", "starting_structure": "a calculated one from the Materials Project", "before_relaxation": {"space_group": "P6_3/mmc", "cell": {"a": 2.856, "c": 9.863}, "sites": [["Re", "4f", "1/3", "2/3", 0.6083], ["C", "2c", "1/3", "2/3", 0.25]]}}, "values": {"volume_Å3_per_atom": 11.37, "density_g_per_cm3": 18.72, "formation_energy_eV_per_atom": 0.0, "band_gap_eV": 0.0, "magnetic_order": "none"}, "notes_on_the_results": {"notes": ["Relaxed Re₂C: space group P6_3/mmc, 6 atoms in the primitive cell, 11.37 Å³ per atom, 18.72 g/cm³", "Neighbours: Re has 3 C at 2.15 Å and 10 Re (3 at 2.68, 1 at 2.79 and 6 at 2.83 Å). C has 6 Re at 2.15 Å [CRe₆ trigonal prism].", "Formation energy: 0.000 eV per atom, from hcp Re (space group P6_3/mmc) and graphite (space group P6_3/mmc).", "Magnetism: no moments. No lower state came from starting with parallel spins.", "Band gap (MS2): none, so it is a metal. The density of states at the Fermi level, averaged over about 0.1 eV, is 0.23 per eV per atom."]}, "run_times": {"this_calculation": ["VASP, MS2 single point, 4 runs (6 atoms): from 68 s (484 k-points, light settings) to 10 min (484 k-points, spin-polarised, light settings) on 4 vCPUs (AMD EPYC), summing to 19 min.", "The learned potential PET-OMat, finite-difference Hessian to precondition DFT's relaxation, 2 runs (6 atoms): 9 to 12 s each on 4 vCPUs (Intel Xeon).", "VASP, MS2 relaxation (6 atoms, 363 k-points, 3 steps): 3.4 min on 4 vCPUs (AMD EPYC).", "VASP, MS2 relaxation (6 atoms, 784 k-points, 2 steps): 2.0 min on 16 vCPUs (AMD EPYC).", "VASP, MS2 single point with band energies (6 atoms, 784 k-points, bands at 180 k-points): 5.4 min on 4 vCPUs (AMD EPYC).", "Together these used 2.4 vCPU-hours."]}}